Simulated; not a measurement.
{"material": "amorphous Si₆₄Al₂₅B₆P₅ oxide", "family": "silicate glasses and oxynitrides", "design": {"base": "Si", "second": "Al", "second_percent": 25, "third": "B", "third_percent": 6, "fourth": "P", "fourth_percent": 5, "nitrogen": 0}, "nominal_atomic_percent": {"Al": 8.71, "B": 2.09, "O": 65.16, "P": 1.74, "Si": 22.3}, "method": "The learned potential PET-MAD-S 1.6 cooled 6 melts of about 99 atoms (starting temperature 4300 to 4500 K) at 120 K/ps, with its pressure corrected to DFT's, to 45% of their starting temperature, and then to 300 K in a few ps. r²SCAN+rVV10 then relaxed each glass's atoms and volume at 0 K. Springs kept the hot anions from pairing. So fast a quench leaves more disorder than a real glass has, and the composition may really crystallise or unmix. VASP then calculated the cells in r²SCAN+rVV10 at one k-point, without spin. A cell counts as relaxed if no force is over 0.15 eV/Å. A learned potential proposes how the ions follow a strain or a field, and directions in which it slides are pinned. That can leave one cell's modulus a fifth too high. The moduli are Voigt's averages, an upper bound. Neighbours are counted within 1.32 times the cation's usual distance to its three nearest anions, and their means are over the cations. The mean bond length averages each kind of bond's median. The formation energy is from the elements' crystals and molecules, whose runs had their own cutoff and k-meshes, with no correction. The electrons' responses are plain r²SCAN's. The spectrum is of independent electrons on a finer mesh, with the empty bands raised by HSE06's shift. Tauc's line is fitted where α is 30,000 to 200,000 per cm, and no gap is given where it ends well below the cells' lowest transitions. The index is at 633 nm, from ε∞ in a finite field, with that spectrum's dispersion.", "check_against_measurements": {"summary": "Against measurements on dense films and bulk glasses of oxides and oxynitrides, this method's mean error, and its root-mean-square error in a change, were: density 1% low and 5% (45 cases); Young's modulus 18% low and 21% (29 cases); index 1% high and 3% (34 cases); dielectric constant κ 3% low and 37% (76 cases); Tauc gap 13% low and 23% (31 cases, and 1 with no value). Over amorphous materials of all sorts, they were 1% high and 2% for 50 bond lengths, and 1% high and 13% for 53 coordination numbers. No formation energy or thermal conductivity was compared.", "properties": {"density": {"bar": "met", "least_change_taken_as_resolved": "12%"}, "Young's modulus": {"bar": "missed, with an error in a change of 21% (23% among films), against a bar of 11% and 64% for predicting no change", "least_change_taken_as_resolved": "26%"}, "refractive index": {"bar": "missed, with an error in a change of 4.1% among films, against a bar of 3.5% and 19% for predicting no change", "least_change_taken_as_resolved": "7%"}, "dielectric constant κ": {"bar": "missed, with an error in a change of 37% (45% among films), against a bar of 15% and 90% for predicting no change", "least_change_taken_as_resolved": "57%"}, "Tauc gap": {"bar": "missed, with an error in a change of 23%, against a bar of 9% and 39% for predicting no change", "least_change_taken_as_resolved": "26%"}, "mean bond length": {"bar": "missed, with an error in a change of 2.7% among films, against a bar of 2% and 22% for predicting no change", "least_change_taken_as_resolved": "4%"}, "mean coordination number": {"bar": "missed, with an error in a change of 13% (15% among films), against a bar of 10% and 69% for predicting no change", "least_change_taken_as_resolved": "17%"}}}, "density_g_per_cm3": {"mean": 2.308, "standard_error": 0.026, "cells": 6}, "youngs_modulus_gpa": {"mean": 69.101, "standard_error": 4.397, "cells": 5}, "refractive_index": {"mean": 1.497, "standard_error": 0.001, "cells": 4}, "static_dielectric_constant": {"mean": 4.513, "standard_error": 0.116, "cells": 4}, "tauc_gap_ev": {"mean": 6.87, "standard_error": 0.038, "cells": 4}, "mean_coordination": {"mean": 3.976, "standard_error": 0.016, "cells": 6}, "mean_bond_length_angstrom": {"mean": 1.64, "standard_error": 0.003, "cells": 6}, "formation_energy_ev_per_atom": {"mean": -2.931, "standard_error": 0.006, "cells": 6}, "reuss_lower_bound_on_youngs_modulus_gpa": 59.913, "neighbours": {"Al": {"O": {"number": 4.115, "median_distance_angstrom": 1.762}}, "B": {"O": {"number": 3.0, "median_distance_angstrom": 1.368}}, "O": {"Al": {"number": 0.553, "median_distance_angstrom": 1.762}, "B": {"number": 0.093, "median_distance_angstrom": 1.368}, "P": {"number": 0.103, "median_distance_angstrom": 1.535}, "Si": {"number": 1.377, "median_distance_angstrom": 1.617}}, "P": {"O": {"number": 4.0, "median_distance_angstrom": 1.535}}, "Si": {"O": {"number": 4.008, "median_distance_angstrom": 1.617}}}, "spectrum": {"note": "Near and below the gap it includes the defect states that so fast a quench leaves.", "photon_energy_ev": [5.9, 6.4, 6.9, 7.4, 7.9, 8.4, 8.9, 9.4, 9.9], "epsilon_2": [0.001, 0.008, 0.031, 0.06, 0.154, 0.278, 0.435, 0.648, 0.943]}, "notes_on_the_results": {"remarks": ["Cell 2 gave no elastic constants. They came out unstable, which this method's noise can cause.", "Cell 1's response to a field is kept, but is doubtful. ", "HSE06's highest filled and lowest empty levels at Γ, which may be a defect's, lie 6.24, 5.91, 5.59, 6.13 eV apart in the cells. It puts the six levels on each side of the gap 1.14 eV further apart, on average, than r²SCAN does.", "Tauc's line is fitted to the cells' mean r²SCAN spectrum of independent electrons, raised by that much, where α is 30,000 to 200,000 cm⁻¹. α first reaches 10,000 cm⁻¹ at 7.15 eV and 100,000 cm⁻¹ at 8.80 eV.", "The cells' own indices are 1.494, 1.498, 1.499, 1.498, and those cells' mean density is 2.342 g/cm³."]}, "run_times": ["melt and quench on the learned potential PET-MAD-S 1.6 (with VASP's single points, to correct its pressure), 6 runs (97 to 103 atoms): 7,289 to 11,183 s each on 4 vCPUs (AMD EPYC).", "r²SCAN+rVV10 relaxation in VASP, 6 runs (97 to 103 atoms): 303 to 902 s each on 16 vCPUs (AMD EPYC, Intel Xeon).", "r²SCAN response to a field in VASP, 4 runs (97 to 103 atoms): 1,128 to 1,638 s each on 16 vCPUs (AMD EPYC).", "r²SCAN response to a field in VASP (again, by damped steps, as the Born charges had missed their sum rule), with no result: 2,712 s on 16 vCPUs (AMD EPYC).", "r²SCAN+rVV10 force constants in VASP, 4 runs (97 to 103 atoms): 414 to 672 s each on 16 vCPUs (AMD EPYC, Intel Xeon).", "r²SCAN+rVV10 elastic constants in VASP, 5 runs (98 to 103 atoms): 792 to 1,443 s each on 16 vCPUs (AMD EPYC, Intel Xeon).", "HSE06 levels in VASP, 4 runs (97 to 103 atoms): 130 to 241 s each on 16 vCPUs (AMD EPYC).", "r²SCAN optical spectrum in VASP, 4 runs (97 to 103 atoms): 548 to 636 s each on 16 vCPUs (AMD EPYC, Intel Xeon).", "r²SCAN response to a field in VASP (again, by damped steps, as the Born charges had missed their sum rule), 3 runs (97 to 103 atoms): 1,663 to 2,708 s each on 16 vCPUs (AMD EPYC).", "r²SCAN+rVV10 elastic constants in VASP, with no result: 1,209 s on 16 vCPUs (AMD EPYC)."]}